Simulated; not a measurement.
{"material": "amorphous Ni₈₁B₁₉", "nominal_atomic_percent": {"B": 19.0, "Ni": 81.0}, "how_its_cells_were_made": "The learned potential PET-MAD-S 1.6 cooled 6 melts of about 100 atoms (starting temperature 2400 to 2700 K) at 66 to 73 K/ps, with its pressure corrected to DFT's, to 45% of their starting temperature, and then to 300 K in a few ps. VASP, in r²SCAN at one k-point, with collinear spin from a ferromagnetic start, then relaxed each glass's atoms and volume at 0 K. So fast a quench leaves more disorder than a real glass has, and the composition may really crystallise or unmix.", "cell": "Number 5 of 6. One cell's values scatter about the glass's.", "atoms_in_the_cell": {"B": 20, "Ni": 83}, "structure": {"method": "A learned potential's quench, relaxed in r²SCAN by VASP.", "cubic_cell_side_angstrom": 9.986, "positions_angstrom": {"B": [[5.93, 0.83, 4.6], [2.55, 9.32, 5.86], [3.62, 2.46, 4.83], [9.25, 0.16, 8.72], [4.97, 5.92, 6.23], [5.34, 3.15, 7.56], [3.5, 1.4, 9.61], [9.8, 3.09, 0.49], [8.12, 5.32, 2.37], [1.03, 7.63, 3.06], [1.47, 0.72, 2.26], [2.49, 4.01, 8.78], [1.32, 6.72, 9.01], [7.45, 5.34, 9.12], [3.4, 7.04, 1.31], [9.92, 0.59, 5.1], [4.3, 3.49, 1.9], [6.87, 2.94, 4.11], [6.62, 5.73, 5.33], [9.03, 3.13, 6.8]], "Ni": [[9.87, 0.94, 0.51], [4.5, 9.09, 6.35], [1.98, 1.2, 6.1], [9.0, 2.48, 8.79], [2.86, 8.02, 9.5], [8.54, 8.98, 5.11], [8.39, 6.55, 5.95], [1.28, 4.39, 3.85], [1.03, 0.91, 8.3], [3.61, 4.2, 3.69], [3.31, 8.05, 4.53], [8.56, 8.79, 0.22], [9.26, 5.62, 3.99], [0.63, 8.63, 9.04], [4.99, 6.34, 4.29], [6.71, 0.07, 6.48], [7.32, 7.03, 3.76], [9.23, 6.59, 9.69], [5.03, 7.44, 0.16], [4.99, 0.08, 2.57], [9.53, 0.94, 3.18], [0.96, 7.1, 4.98], [0.77, 2.69, 2.1], [7.98, 2.12, 0.97], [1.36, 6.92, 1.06], [5.56, 5.29, 9.54], [5.97, 8.89, 4.39], [0.6, 9.17, 6.5], [8.9, 4.8, 7.91], [0.27, 4.92, 5.96], [0.15, 4.98, 1.9], [0.92, 3.18, 7.53], [6.53, 4.78, 3.49], [8.35, 4.43, 0.53], [5.22, 1.35, 8.48], [4.32, 9.71, 0.31], [7.1, 2.44, 6.99], [1.33, 9.49, 4.12], [3.19, 2.39, 7.83], [5.27, 3.96, 5.49], [8.38, 8.71, 7.63], [3.06, 5.87, 5.56], [6.47, 9.22, 0.93], [1.86, 5.44, 7.56], [5.67, 9.0, 8.41], [0.09, 6.97, 7.41], [8.01, 9.07, 2.67], [0.07, 2.63, 5.13], [4.86, 1.66, 6.14], [7.93, 4.1, 5.42], [0.39, 9.06, 1.85], [6.25, 3.77, 1.46], [8.52, 3.36, 3.04], [5.08, 2.39, 3.46], [7.0, 6.48, 1.22], [4.5, 6.97, 7.85], [4.09, 4.63, 7.59], [7.03, 1.21, 2.82], [7.38, 0.65, 9.05], [0.79, 4.73, 9.61], [2.81, 8.78, 2.21], [2.47, 3.63, 5.82], [2.4, 7.76, 7.09], [6.68, 3.24, 9.15], [3.14, 5.71, 9.67], [6.32, 7.52, 6.34], [7.05, 7.17, 8.75], [3.16, 9.93, 8.05], [1.74, 2.53, 9.88], [1.99, 1.93, 3.86], [2.05, 0.15, 0.36], [4.17, 3.35, 9.87], [5.07, 7.79, 2.46], [9.16, 7.11, 2.15], [3.76, 0.43, 4.46], [7.9, 1.48, 4.92], [9.09, 1.04, 6.86], [6.52, 5.04, 7.3], [4.62, 5.52, 1.84], [5.61, 1.61, 0.85], [2.59, 6.34, 3.08], [2.47, 4.29, 1.56], [3.28, 1.73, 1.74]]}}, "density": {"method": "The volume that VASP's r²SCAN gave after the learned potential's quench.", "known_error": "Against 31 measured amorphous metals it was 3% high on average, and its root-mean-square error in a change was 9%.", "g_per_cm3": 8.48}}